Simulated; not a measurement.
{"material": "amorphous ZnSnO₃", "defect": "holes trapped by the film itself, singly and as a closed-shell pair", "method": "These results are calculated by density functional theory, in the hybrid HSE06 unless a key names another functional. The film is modelled by 6 periodic cells, with no surface, which were chosen from 8 for a low energy and a wide gap. First the learned potential PET-MAD-S 1.6 quenched them from the melt at about 60 K/ps, with springs to keep hot anions from pairing. r²SCAN then aged each by keeping whichever of over 100 local disturbances lowered it, and r²SCAN+rVV10 relaxed it to zero stress. Plain r²SCAN then relaxed its atoms once more. Each site is one cell, with the deepest trap that was found in it at each charge. A pair can lie elsewhere than a single carrier, or switch several bonds, so U needn't be one trap's. Our plane-wave PAW DFT code relaxed each charge at fixed volume and spin, first in r²SCAN (500 eV) from distorted starts and from the neighbouring charges' structures, and then in HSE06 (450 eV) from the best of those, at the k-point (¼, ¼, ¼), with Γ too for the band edges. Spin–orbit coupling and zero-point motion are left out. Charged cells have Kumagai and Oba's correction, and vertical levels that of Gake et al., both in our own code, with the film's dielectric constants from perturbation theory in r²SCAN, at Γ in one to three of its cells.", "known_error": "In our tests, mostly on vacancies, H and main-group guests in oxides and nitrides, a site's thermodynamic level in HSE06 moved by 0.05 eV in VASP at the same structures (root mean square), by 0.2 in a cell four times as large, and by 0.2 with 60% more starts, which moved a mean of six sites by 0.1. Most hardly moved, and a few by 1 eV or more. Those starts moved HSE06's vertical levels by 0.4 eV, and formation energies in both HSE06 and r²SCAN by 0.2, apart from two sites in Si₃N₄. Where we compared them, HSE06's gaps of such cells lay from about 1.5 eV under measured ones (SiO₂ and AlN) to about 1 over (Nb₂O₅), so whether a level near an edge is in a real film's gap isn't settled.", "check_against_measurements": "In HSE06, eleven vertical levels in amorphous oxides were 0.9 eV from measured absorption, photoemission and detrapping energies (root mean square), which misses our bar of 0.6, though an absorption also has the attraction that these leave out. The error in a change was 1.2 eV, against 2.1 for predicting none. HSE06's thermodynamic levels in two silicate glasses failed against redox potentials in melts: under 80% of pairs were in order, and changes were worse than predicting none. A melt compensates each charge and these cells don't, and the errors follow the defect's charge, by about 1 eV for each unit.", "definitions": "A level is the Fermi level at which two relaxed charges are equal in energy, whatever barrier lies between them. A vertical level keeps the atoms of its first charge, and has no attraction between electron and hole. Each method's edges are its own highest filled and lowest empty levels of the same cell with nothing added. They can be tail states, and they and the film's own traps can lie on the miscoordinated atoms that a fast quench leaves. U is the level at which a charge gains an electron less that at which it loses one. A carrier counts as spread if under about half of it lies in a sphere of 15 atoms' volume. So small a cell can't hold a shallow, hydrogen-like state. A state with no unpaired electron is spin-restricted. Each method has its own state of each charge, which is the lowest that it found, except that one with a spread carrier has to be 0.7 eV lower to count. Charges that weren't tried can be lower, as the film itself can trap further carriers. A bond is any contact within 0.45 Å of the covalent radii's sum that no third atom bridges at over 80°. An atom's spin or share is that in its Voronoi cell.", "charges_tried": ["+2", "+1", "0"], "site": "5 of 6", "the_host_cells_atoms_by_number_of_bonds_in_r2scan": {"O": {"3": 44, "4": 19}, "Sn": {"5": 6, "6": 15}, "Zn": {"3": 1, "4": 15, "5": 5}}, "structure_before_relaxing_made_from_the_r2scan_host": {"lattice_angstrom": [[10.829, -0.054, -0.116], [-0.051, 10.991, 0.168], [-0.115, 0.17, 10.831]], "positions_angstrom": {"O1": [5.59, 1.34, 6.99], "O2": [10.02, 7.13, 3.83], "O3": [5.53, 1.42, 10.45], "O4": [0.97, 8.15, 5.74], "O5": [3.1, 6.61, 8.19], "O6": [7.96, 2.64, 5.92], "O7": [8.58, 5.85, 9.74], "O8": [3.0, 1.12, 8.79], "O9": [9.78, 3.94, 2.46], "O10": [4.75, 8.95, 3.37], "O11": [2.29, 5.01, 5.63], "O12": [2.45, 0.02, 1.31], "O13": [3.14, 5.42, 10.56], "O14": [0.18, 4.65, 10.52], "O15": [4.3, 9.68, 7.27], "O16": [6.32, 9.38, 0.71], "O17": [3.99, 10.98, 5.03], "O18": [1.65, 11.0, 6.86], "O19": [8.86, 8.48, 10.56], "O20": [10.04, 9.82, 4.89], "O21": [0.06, 1.63, 1.02], "O22": [8.53, 11.06, 10.57], "O23": [6.7, 10.26, 5.08], "O24": [7.37, 0.75, 2.51], "O25": [5.36, 3.75, 1.13], "O26": [0.18, 2.15, 6.53], "O27": [10.34, 6.23, 1.42], "O28": [4.1, 4.98, 3.24], "O29": [10.47, 1.85, 9.08], "O30": [9.43, 8.11, 7.89], "O31": [7.02, 9.9, 8.58], "O32": [8.67, 6.55, 5.96], "O33": [-0.08, 9.27, 1.86], "O34": [9.08, 0.14, 7.23], "O35": [9.76, 4.13, 7.56], "O36": [1.73, 3.93, 8.41], "O37": [1.72, 7.09, 3.13], "O38": [7.68, 6.02, 1.39], "O39": [1.74, 1.89, 4.02], "O40": [0.34, 10.25, 9.75], "O41": [8.08, 3.14, 0.38], "O42": [8.03, 9.15, 2.89], "O43": [6.97, 3.7, 3.3], "O44": [9.81, 1.39, 3.95], "O45": [5.64, 7.29, 9.68], "O46": [4.26, 2.4, 3.42], "O47": [1.15, 7.55, 10.08], "O48": [1.65, 4.16, 2.46], "O49": [5.39, 4.43, 5.74], "O50": [2.81, 2.67, 11.07], "O51": [6.69, 6.54, 3.9], "O52": [7.55, 2.42, 8.59], "O53": [7.12, 5.17, 7.52], "O54": [5.1, 3.88, 8.73], "O55": [4.78, 6.73, 1.62], "O56": [3.26, 2.58, 6.41], "O57": [4.83, 0.5, 1.97], "O58": [1.57, 10.34, 3.98], "O59": [0.53, 6.11, 7.54], "O60": [10.59, 4.4, 4.78], "O61": [3.67, 9.74, 10.33], "O62": [3.77, 7.46, 5.21], "O63": [6.07, 7.85, 6.53], "Sn64": [9.12, 9.78, 8.98], "Sn65": [6.37, 3.23, 7.13], "Sn66": [3.69, 0.75, 10.75], "Sn67": [3.3, 4.15, 1.37], "Sn68": [0.3, 5.53, 3.24], "Sn69": [3.69, 3.75, 4.83], "Sn70": [9.11, 6.01, 7.84], "Sn71": [0.68, 4.13, 6.64], "Sn72": [3.1, 0.59, 3.19], "Sn73": [9.31, 4.73, 0.6], "Sn74": [6.05, 5.35, 2.4], "Sn75": [2.3, 6.93, 6.41], "Sn76": [0.51, 0.6, 5.14], "Sn77": [6.04, 2.21, 2.37], "Sn78": [6.69, 6.14, 5.83], "Sn79": [0.55, 8.67, 3.74], "Sn80": [3.68, 0.59, 6.79], "Sn81": [4.95, 9.14, 5.39], "Sn82": [1.51, 5.75, 9.39], "Sn83": [6.21, 10.0, 2.59], "Sn84": [9.23, 2.17, 7.5], "Zn85": [6.58, 10.94, 10.15], "Zn86": [8.8, 9.61, 1.2], "Zn87": [7.02, 11.01, 6.89], "Zn88": [3.4, 3.05, 8.45], "Zn89": [4.63, 5.74, 9.18], "Zn90": [8.48, 10.83, 4.2], "Zn91": [3.67, 7.14, 3.21], "Zn92": [6.38, 3.17, 10.1], "Zn93": [0.3, 2.49, 2.72], "Zn94": [9.81, 8.19, 5.99], "Zn95": [5.59, 8.6, 8.3], "Zn96": [10.76, 7.73, 0.39], "Zn97": [8.34, 7.21, 2.96], "Zn98": [9.13, 1.87, 10.69], "Zn99": [0.98, 0.76, 8.34], "Zn100": [8.88, 3.23, 4.21], "Zn101": [0.57, 10.82, 0.89], "Zn102": [7.39, 7.23, 10.49], "Zn103": [1.99, 9.17, 9.72], "Zn104": [4.83, 8.13, 0.33], "Zn105": [0.9, 2.86, 10.41]}}, "gap_in_hse06_ev": 2.44, "gap_in_r2scan_ev": 1.25, "levels": [{"charges": "+2/+1", "above_valence_edge_in_hse06_ev": 0.98, "below_conduction_edge_in_hse06_ev": 1.46, "above_valence_edge_in_r2scan_ev": -0.2}, {"charges": "+1/0", "above_valence_edge_in_hse06_ev": 0.69, "below_conduction_edge_in_hse06_ev": 1.75, "above_valence_edge_in_r2scan_ev": 0.03}, {"charges": "+2/0", "above_valence_edge_in_hse06_ev": 0.84, "below_conduction_edge_in_hse06_ev": 1.6, "above_valence_edge_in_r2scan_ev": -0.09}], "vertical_levels": [{"from_charge": "+1", "to_charge": "0", "above_valence_edge_in_hse06_ev": 2.29, "below_conduction_edge_in_hse06_ev": 0.15}], "u_by_charge_in_hse06_ev": {"+1": -0.29}, "states_in_hse06": [{"charge": "+2", "unpaired_electrons": 0, "carriers": "bound", "lowest_of_the_charges_tried_at_fermi_levels": "below 0.84 eV", "correction_included_in_hse06_ev": 0.53, "new_bonds_between_anions": ["O14–O27 at 1.45 Å"], "trapped_pairs": [{"what": "two holes, in a new bond", "mainly_on": [{"atom": "O14", "bonds": "O at 1.45, Sn at 2.12, Zn at 2.15 Å"}, {"atom": "O27", "bonds": "O at 1.45, Zn at 2.05, Sn at 2.10, Sn at 2.42 Å"}]}], "unpaired_electrons_tried_in_either_method": [0], "starts": {"HSE06": 2, "r²SCAN": 16}, "largest_force_ev_per_angstrom": 0.015, "relaxed_positions_of_atoms_that_moved_over_0.15_angstrom": {"O2": [10.03, 6.96, 3.11], "O4": [0.77, 7.83, 5.5], "O5": [3.2, 6.64, 8.06], "O14": [0.37, 4.98, 10.63], "O27": [10.8, 5.62, 0.74], "O37": [1.72, 7.0, 2.99], "O41": [7.96, 2.99, 0.45], "O62": [3.65, 7.6, 5.14], "Sn68": [0.42, 5.4, 3.21], "Sn73": [8.93, 4.66, 0.75], "Sn82": [1.72, 5.9, 9.29], "Zn97": [8.2, 7.3, 3.2]}}, {"charge": "+1", "unpaired_electrons": 1, "carriers": "bound", "correction_included_in_hse06_ev": 0.13, "atoms_with_most_spin": [{"atom": "O14", "spin": 0.47, "bonds": "Zn at 2.00, Sn at 2.12, Sn at 2.22 Å"}, {"atom": "O27", "spin": 0.46, "bonds": "Zn at 1.91, Sn at 2.04, Sn at 2.11 Å"}], "other_minima": [{"uncorrected_energy_over_this_in_hse06_ev": 0.43, "unpaired_electrons": 1}, {"uncorrected_energy_over_this_in_hse06_ev": 0.59, "unpaired_electrons": 1}], "unpaired_electrons_tried_in_either_method": [1], "starts": {"HSE06": 6, "r²SCAN": 9}, "largest_force_ev_per_angstrom": 0.015, "relaxed_positions_of_atoms_that_moved_over_0.15_angstrom": {"O2": [10.02, 7.02, 3.49], "O4": [0.87, 8.01, 5.66], "O27": [10.67, 5.99, 1.14], "Zn97": [8.22, 7.28, 3.08]}}, {"charge": "0", "unpaired_electrons": 0, "lowest_of_the_charges_tried_at_fermi_levels": "above 0.84 eV", "unpaired_electrons_tried_in_either_method": [0], "starts": {"HSE06": 2, "r²SCAN": 3}, "largest_force_ev_per_angstrom": 0.023}]}